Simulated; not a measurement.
{"material": "SnS₂ on Bi₂Te₂Se", "family": "stacked monolayers of unlike semiconductors", "design": {"first": "Bi2Te2Se", "second": "SnS2"}, "what": "The band offsets of one monolayer on another. The barrier for an electron is the second sheet's conduction edge less the first's, and for a hole the first's valence edge less the second's. Where a sheet's two faces are of different elements, the one named last faces the other sheet. A polar sheet's free structure may be given either way up. No sheet's stability was tested. Structures are Cartesian, in Å.", "method": "The programs are VASP 6.6.1 (our patched build r9) and our DFT code, both without spin polarisation. Each free sheet is relaxed in r²SCAN+rVV10 in VASP, within its structure type, after a rough relaxation in PBEsol. Its band edges against the vacuum are from HSE06 in VASP, plus a shift by spin–orbit coupling. Its r²SCAN edges, which are given for comparison, are also VASP's, without the coupling. For Bi₂Te₂Se, the spin–orbit shift is the difference between HSE06's bands with and without the coupling, in our DFT code. That sheet's bands are then interpolated onto a finer k-mesh, with the help of r²SCAN's bands with the coupling, also from our DFT code. For SnS₂, the spin–orbit shift is from r²SCAN in VASP. A slightly strained common cell gives the spacing, the binding and the dipole that joining makes, which is added to the offsets. The stack is relaxed in r²SCAN+rVV10 in VASP, with no dipole correction. Its binding and dipole are from single points in r²SCAN+rVV10 in our DFT code, with a dipole correction and without spin–orbit coupling. The common cell stands for a twisted or incommensurate stack, on which the spacing and binding depend. The sheets' mixing of states and screening of each other are left out, as are excitons, and an alloy is one ordered cell. The check against measurements used only VASP, with spin–orbit shifts from r²SCAN, so the steps in our DFT code are untested against measurement.", "check_against_measurements": {"summary": "No barrier for electrons was scored against a measurement in this family. Five between dichalcogenides of Mo, W or Pt were missed by 0.07 eV on average (Baranowski 2017, Li 2021, Catanzaro 2023, Zhao 2024, Zhang 2025). The one that was found for another sheet, from MoS₂ into BN, is converted from two measurements for holes that disagree (Xing 2020, Huberich 2026), and the calculation is 1.3 eV under their mean. The barrier for holes failed its check, mostly through doubtful measurements that it missed by up to 2.8 eV, as from WSe₂ into SnS₂ (Zribi 2019). It was 0.4 to 0.5 eV too small into BN from three dichalcogenides (Ulstrup 2019, Sushko 2020, Magorrian 2022), and 0.4 too large from MoSe₂ into PbI₂ (Xiao 2020). From WS₂ into GaS it is 0.97 eV, against 0.58 for stoichiometric GaS and 0.92 for a sulphur-poor film (Lu 2021). The least change below is a guess from those misses. No binding energy was checked.", "properties": {"barrier for electrons": {"bar": "unchecked", "least_change_taken_as_resolved": "0.6 eV"}}, "failed": {"barrier for holes": "an error in a change of 1.12 eV, against a bar of 0.35 and 1.07 for predicting no change, mostly through three doubtful measurements among nine"}}, "caution": "Some of these results are doubtful; see the notes after them.", "first": {"name": "Bi2Te2Se", "formula": "Bi2Te2Se", "structure_type": "five planes, like Bi₂Te₃", "edges_against_the_facing_vacuum_eV": {"r2SCAN": {"valence": -5.644, "conduction": -4.463}, "HSE06": {"valence": -5.813, "conduction": -4.451}, "HSE06_with_spin_orbit_shift": {"valence": -5.609, "conduction": -5.103}}, "edges_in_this_cell's_zone": ["0.14 Å⁻¹ from Γ", "Γ"], "gap_eV": 0.506, "least_direct_gap_eV": 0.747, "vacuum_rise_from_far_to_facing_side_eV": 0.0, "before_relaxing": {"symbols": ["Te", "Bi", "Se", "Bi", "Te"], "cell": [[4.5, 0.0, 0.0], [-2.25, 3.897114, 0.0], [0.0, 0.0, 19.19308]], "positions": [[0.0, 0.0, 7.0], [0.0, 2.598076, 8.5], [2.25, 1.299038, 9.59654], [0.0, 0.0, 10.69308], [0.0, 2.598076, 12.19308]]}, "relaxed": {"symbols": ["Te", "Bi", "Se", "Bi", "Te"], "cell": [[4.287766, 0.0, 0.0], [-2.143883, 3.713314, 0.0], [0.0, 0.0, 21.246226]], "positions": [[0.0, 0.0, 7.0], [0.0, 2.475543, 8.760946], [2.143883, 1.237771, 10.623113], [-0.0, 0.0, 12.48528], [0.0, 2.475543, 14.246226]]}}, "second": {"name": "SnS2", "formula": "SnS2", "structure_type": "octahedra, like CdI₂", "edges_against_the_facing_vacuum_eV": {"r2SCAN": {"valence": -7.094, "conduction": -5.125}, "HSE06": {"valence": -7.396, "conduction": -4.936}, "HSE06_with_spin_orbit_shift": {"valence": -7.391, "conduction": -4.934}}, "edges_in_this_cell's_zone": ["0.28 Å⁻¹ from Γ", "M"], "gap_eV": 2.457, "least_direct_gap_eV": 2.74, "vacuum_rise_from_far_to_facing_side_eV": 0.0, "before_relaxing": {"symbols": ["S", "Sn", "S"], "cell": [[3.4892, 0.0, 0.0], [-1.7446, 3.021736, 0.0], [0.0, 0.0, 16.753491]], "positions": [[-0.0, 2.014491, 7.0], [0.0, 0.0, 8.376745], [1.7446, 1.007245, 9.753491]]}, "relaxed": {"symbols": ["S", "Sn", "S"], "cell": [[3.656027, 0.0, 0.0], [-1.828014, 3.166213, 0.0], [0.0, 0.0, 16.933342]], "positions": [[-0.0, 2.110808, 7.0], [-0.0, 0.0, 8.466671], [1.828014, 1.055404, 9.933342]]}}, "alignment": "type I, with both carriers lowest in Bi₂Te₂Se", "barriers_from_first_into_second_eV": {"electron": 0.261, "hole": 1.69}, "stack": {"principal_strains": [[-0.0077, -0.0077], [0.0079, 0.0079]], "spacing_A": 3.502, "rigid_binding_meV_per_A2": 12.64, "rise_of_second_sheet_by_the_dipole_eV": 0.092, "before_relaxing": {"symbols": ["Te", "Bi", "Se", "Bi", "Te", "Te", "Bi", "Se", "Bi", "Te", "Te", "Bi", "Se", "Bi", "Te", "S", "Sn", "S", "S", "Sn", "S", "S", "Sn", "S", "S", "Sn", "S"], "cell": [[7.369565, 0.0, 0.0], [-3.684783, 6.38223, 0.0], [0.0, 0.0, 27.671568]], "positions": [[-0.0, 4.25482, 7.0], [2.456522, 4.25482, 8.760946], [1.22826, 2.12741, 10.623113], [-0.0, 4.25482, 12.48528], [2.456522, 4.25482, 14.246226], [0.0, 0.0, 7.0], [2.456522, 0.0, 8.760946], [-2.456522, 4.25482, 10.623113], [0.0, 0.0, 12.48528], [2.456522, 0.0, 14.246226], [3.684782, 2.12741, 7.0], [-1.228261, 2.12741, 8.760946], [4.913043, -0.0, 10.623113], [3.684782, 2.12741, 12.48528], [-1.228261, 2.12741, 14.246226], [0.309999, 2.29741, 20.671568], [-1.532391, 3.361115, 19.204897], [5.837173, 1.233705, 17.738226], [3.994781, 2.29741, 20.671568], [2.152391, 3.361115, 19.204897], [2.15239, 1.233705, 17.738226], [-1.532392, 5.488525, 20.671568], [0.31, 0.17, 19.204897], [3.994781, 4.424819, 17.738226], [2.15239, 5.488525, 20.671568], [3.994782, 0.17, 19.204897], [0.309999, 4.424819, 17.738226]]}, "relaxed": {"symbols": ["Te", "Bi", "Se", "Bi", "Te", "Te", "Bi", "Se", "Bi", "Te", "Te", "Bi", "Se", "Bi", "Te", "S", "Sn", "S", "S", "Sn", "S", "S", "Sn", "S", "S", "Sn", "S"], "cell": [[7.369565, 0.0, 0.0], [-3.684783, 6.38223, 0.0], [0.0, 0.0, 27.696211]], "positions": [[0.000907, 4.254676, 7.0], [2.457241, 4.255755, 8.773261], [1.231417, 2.123122, 10.639559], [0.000351, 4.25474, 12.50747], [2.449038, 4.254412, 14.285527], [0.000549, 7.2e-05, 7.001423], [2.456559, 0.000414, 8.774016], [-2.45989, 4.254584, 10.641176], [0.001344, -0.001287, 12.505517], [2.460203, -0.011464, 14.281606], [3.685394, 2.127287, 7.001788], [-1.227048, 2.125629, 8.773844], [4.915684, 0.004318, 10.639104], [3.685095, 2.128621, 12.503649], [-1.221974, 2.139541, 14.274442], [0.304067, 2.298731, 20.695321], [-1.531559, 3.363194, 19.240851], [5.831138, 1.218555, 17.792817], [3.993232, 2.298979, 20.694829], [2.152453, 3.362654, 19.239875], [2.147996, 1.24559, 17.784537], [-1.53247, 5.492574, 20.695854], [0.310848, 0.169748, 19.244059], [4.005234, 4.425679, 17.779894], [2.150638, 5.483165, 20.696211], [3.994866, 0.169295, 19.24234], [0.3065, 4.423712, 17.774473]]}}, "notes_on_the_results": {"warnings": ["One barrier is too near zero for this method to settle the type of alignment."]}, "run_times": ["HSE06 bands of a free sheet in our DFT code, on 12×12 k-points (5 atoms): 20 s on 16 vCPUs (Intel Xeon).", "HSE06 bands of a free sheet with spin–orbit coupling in our DFT code, on 12×12 k-points (5 atoms): 940 s on 16 vCPUs (Intel Xeon).", "r²SCAN bands of a free sheet with spin–orbit coupling in our DFT code, on 24×24 k-points (5 atoms): 44 s on 16 vCPUs (AMD EPYC).", "single point in r²SCAN+rVV10, in our DFT code, 3 runs (12 to 27 atoms): 13 to 28 s each on 8 vCPUs (AMD EPYC, Intel Xeon)."]}